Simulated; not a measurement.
{"formula": "Ca2N", "space_group": "P-3m1", "property": "one free layer's structure and bands, and the energy to peel it off the crystal", "method": {"name": "r²SCAN+rVV10", "program": "dft", "known_error": "In our tests its exfoliation energies lay within the wide scatter of measurements for three crystals and 35% under the one measurement for a fourth, and of gapless layers only graphene has been compared, whose work function it put 0.3 eV too low."}, "notes": ["The layer's values leave out spin–orbit coupling.", "The layer was relaxed with about 14 Å of vacuum between its images, keeping its symmetry, and wasn't tested for distortions or unstable vibrations. Its cell is converged to about 0.3% by its stress, with any steps made between relaxations in fixed cells.", "The space group and the ground state are the bulk crystal's, as are the sizes of the errors in the later notes, though their warnings about the method hold for the layer too."], "caution": "Some of these results are doubtful; see the notes after them.", "structure": {"free_layer": {"layer_group_in_its_standard_setting": "p-3m1", "cell": {"a": 3.593, "b": 3.593, "gamma": 120.0}, "columns": ["element", "x", "y", "height_Å"], "atoms": [["Ca", 0.3333, 0.6667, -1.249], ["Ca", 0.6667, 0.3333, 1.249], ["N", 0.0, 0.0, 0.0]], "relaxed_in": "r²SCAN+rVV10"}, "bulk_crystal": {"cell": {"a": 3.578, "c": 6.429}, "sites": [["Ca", "2d", "1/3", "2/3", 0.1938], ["N", "1a", 0, 0, 0]], "relaxed_in": "r²SCAN+rVV10", "starting_structure": "a calculated one from the Alexandria database"}}, "values": {"exfoliation_energy_meV_per_Å2": 76.2, "exfoliation_energy_meV_per_atom": 282, "exfoliation_energy_from_a_better_stacking_meV_per_Å2": 77.1, "layer_band_gap_eV": 0.0, "layer_states_at_fermi_level_per_eV_per_atom": 0.49, "layer_work_function_eV": 3.77, "layer_magnetic_order": "none", "layer_thickness_between_outermost_nuclei_Å": 2.5, "layer_strain_when_freed_percent": 0.4, "layer_spacing_in_the_crystal_Å": 6.43, "shortest_contact_between_layers_Å": 4.45}, "ground_state": {"method": "r²SCAN+rVV10", "program": "dft", "energy_above_hull_meV_per_atom": 0, "magnetic_order": "none"}, "notes_on_the_results": {"notes": ["Those differ slightly, which adds to the error of any difference between the runs, and can by itself fail a check.", "By an estimate from runs of rigid layers, the crystal would gain 0.9 meV/Å² by sliding its layers to another stacking.", "The shortest contact between the crystal's layers is Ca–Ca, which may be partly a chemical bond, unlike those in the van der Waals crystals of our tests."]}, "run_times": {"this_property": ["r²SCAN+rVV10 single point, 3 runs (3 atoms, 2,816 k-points): 8 to 23 s each on 4 vCPUs (AMD EPYC), summing to 48 s.", "r²SCAN+rVV10 single point (3 atoms, 2,816 k-points): 15 s on 16 vCPUs (AMD EPYC).", "r²SCAN+rVV10 single point, 2 runs (3 atoms, 256 k-points, cell with vacuum): 8 to 9 s each on 4 vCPUs (AMD EPYC).", "r²SCAN+rVV10 relaxation in a fixed cell, 3 runs (3 atoms, 256 k-points, cell with vacuum, 3 steps): 24 to 31 s each on 4 vCPUs (AMD EPYC), summing to 85 s.", "r²SCAN+rVV10 single point with band energies (3 atoms, 256 k-points, bands at 138 k-points, cell with vacuum): 18 s on 4 vCPUs (AMD EPYC).", "Together these used 15 vCPU-minutes."]}}